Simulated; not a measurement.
{"material": "α-FeSi₂ on GaP(001)", "family": "semiconductors under one contact", "design": {"semiconductor": "GaP", "face": "(001)", "contact": "alpha-FeSi2"}, "name": "α-FeSi₂ on GaP(001)", "semiconductor": "GaP", "semiconductor_face": "(001)", "contact": "alpha-FeSi2", "contact_structure": "tetragonal", "contact_space_group": "P4/mmm", "spin": "none, so any magnetic order is left out", "terminating_element": null, "segregated_element": null, "method": "Periodic cells of alternating semiconductor and contact, each with two interfaces and its own orientation of the contact, which takes the strain. The learned potential PET-MAD chose each cell's endings and arrangement. Our DFT code then relaxed all but the semiconductor's middle in r²SCAN (PAW, 480 eV). A barrier joins r²SCAN's Fermi level to the bulk's HSE06 band edges through the electrostatic potential in that middle, with spin–orbit coupling in the valence edge. It and the interface energy are means of the cell's two interfaces. The interface energy is against the bulk semiconductor and the strained contact, whose strain energy is the learned potential's, at the chemical potentials given, which are in the middle of any range that is left free, and against the pure element for any added atoms. That with no reservoir has each cell at the potentials that favour it least, of those that the two crystals allow. A relaxation has settled once its forces are under 0.12 eV/Å and the next step promises under 0.03 eV, or once they are under 0.35 eV/Å and two steps have gained under 0.03 eV.", "check_against_measurements": {"summary": "The calculated electron barriers were compared with 84 published values, for cleanly laid metals and a few silicides on 16 semiconductors, and their difference between two semiconductors under one contact was 0.42 eV off (root mean square), or 0.38 eV without two partly finished cases. Diamond, SiC, GaN and ZnO were then set aside, as their barriers had been 0.6 to 1.2 eV off in separate checks of changing the contact, and on the other eleven it was 0.30 eV off, against 0.58 eV for predicting none, with barriers that were 0.16 eV too low on average, and nearly 0.4 eV on ZnS, ZnTe and CdTe. The difference between two contacts on one III–V crystal was worse than predicting none, and so was that between two nitrides or other such compounds on Si or Ge. On Ge, counting a later comparison, six of the seven contacts that were calculated under 0.35 eV measure 0.49 to 0.60. The ordered alloys, InAs, GaSb, AlSb, AlP, BP, BAs, BeTe, CdSe, the polar faces of CdS, compound contacts on any of these but Si and Ge, hole barriers, interface energies and the effect of changing the face are unchecked.", "properties": {"electron barrier": {"bar": "missed, with an error in a change of 0.42 eV, against a bar of 0.40 and 1.50 for predicting no change, once two partly finished cases are counted", "least_change_taken_as_resolved": "0.45 eV"}}, "failed": {"a barrier's change between two contacts on one III–V crystal": "an error in a change of 0.22 eV, against a bar of 0.40 and 0.17 for predicting no change", "a barrier's change between two nitrides or other such compounds on Si or Ge": "an error in a change of 0.36 eV, against a bar of 0.40 and 0.26 for predicting no change"}}, "notes": ["with one cell, the barrier is that of the arrangement found, and another search could give a different one", "every interface is clean and at 0 K; the search lets the outer 3 to 4 Å of each crystal mix, which for a reactive metal can take up most or all of the contact, as that may be only 11 Å thick", "the search is short and can miss the lowest arrangement, and the barriers have no image lowering or band bending", "the k-mesh is shifted to leave out the zone's centre, so states at a band's very edge aren't sampled; a negative barrier means that the Fermi level lies in the band, and its size is rough", "VASP supplied the band edges' small steps from the k-mesh to the true extrema, and the spin–orbit shift"], "caution": "Some of these results are doubtful; see the notes after them.", "electron_barrier_eV": 1.01, "hole_barrier_eV": 1.23, "hse06_band_gap_eV": 2.23, "interface_energy_J_per_m2": 1.36, "interface_energy_with_no_reservoir_J_per_m2": 1.99, "values_are": "means over the cells", "cells_without_a_result": 0, "barrier_standard_error_eV": 0.14, "barrier_standard_error_is": "from the 0.14 eV by which such a contact's cells usually scatter", "chemical_potentials_against_the_elements_eV": {"Ga": -0.53, "P": -0.53, "Fe": -0.32, "Si": -0.16}, "cells": [{"contact_face": "(001)", "contact_strains_percent": [1.5, 1.5], "area_angstrom2": 59.4, "formula": "Fe32Ga32P36Si48", "electron_barrier_eV": 1.01, "hole_barrier_eV": 1.23, "interface_energy_J_per_m2": 1.36, "k_mesh": [4, 4, 1], "largest_force_eV_per_angstrom": 0.061, "relaxation_settled": true, "thickest_mixed_layer_angstrom": 0.0, "contact_atoms": 80, "contact_atoms_over_3.6_angstrom_from_the_semiconductors": 56, "structure_from_the_learned_potential": {"lattice_angstrom": [[7.707, 0.0, 0.0], [0.0, 7.707, 0.0], [1.93, 1.914, 39.362]], "species": ["Si", "Si", "Si", "Si", "Si", "Si", "Si", "Si", "Fe", "Fe", "Fe", "Fe", "Fe", "Fe", "Fe", "Fe", "P", "P", "P", "P", "Ga", "Ga", "Ga", "Ga", "P", "P", "P", "P", "Ga", "Ga", "Ga", "Ga", "P", "P", "P", "P", "Ga", "Ga", "Ga", "Ga", "P", "P", "P", "P", "Ga", "Ga", "Ga", "Ga", "P", "P", "P", "P", "Ga", "Ga", "Ga", "Ga", "P", "P", "P", "P", "Ga", "Ga", "Ga", "Ga", "P", "P", "P", "P", "Ga", "Ga", "Ga", "Ga", "P", "P", "P", "P", "Ga", "Ga", "Ga", "Ga", "P", "P", "P", "P", "Fe", "Fe", "Fe", "Fe", "Fe", "Fe", "Fe", "Fe", "Si", "Si", "Si", "Si", "Si", "Si", "Si", "Si", "Si", "Si", "Si", "Si", "Si", "Si", "Si", "Si", "Fe", "Fe", "Fe", "Fe", "Fe", "Fe", "Fe", "Fe", "Si", "Si", "Si", "Si", "Si", "Si", "Si", "Si", "Si", "Si", "Si", "Si", "Si", "Si", "Si", "Si", "Fe", "Fe", "Fe", "Fe", "Fe", "Fe", "Fe", "Fe", "Si", "Si", "Si", "Si", "Si", "Si", "Si", "Si"], "cartesian_positions_angstrom": [[3.857, 1.925, -12.812], [0.003, 5.779, -12.812], [0.003, 1.925, -12.812], [3.857, 5.779, -12.812], [5.783, 7.705, -12.703], [1.929, 3.851, -12.703], [1.929, 7.705, -12.703], [5.783, 3.851, -12.703], [0.002, 7.705, -11.515], [3.856, 3.851, -11.515], [0.002, 3.851, -11.515], [3.856, 7.705, -11.515], [5.783, 5.779, -11.42], [5.783, 1.925, -11.42], [1.929, 5.779, -11.42], [1.929, 1.925, -11.42], [3.855, 5.779, -10.28], [0.001, 5.779, -10.28], [0.001, 1.925, -10.28], [3.855, 1.925, -10.28], [5.782, 5.78, -8.821], [5.782, 1.926, -8.821], [1.928, 1.926, -8.821], [1.928, 5.78, -8.821], [5.781, -0.001, -7.493], [1.927, 3.853, -7.493], [1.927, -0.001, -7.493], [5.781, 3.853, -7.493], [3.855, 3.855, -6.125], [3.855, 0.001, -6.125], [0.001, 3.855, -6.125], [0.001, 0.001, -6.125], [3.854, 5.781, -4.769], [3.854, 1.927, -4.769], [0.0, 5.781, -4.769], [0.0, 1.927, -4.769], [5.781, 1.927, -3.406], [5.781, 5.781, -3.406], [1.927, 1.927, -3.406], [1.927, 5.781, -3.406], [5.781, 3.854, -2.044], [5.781, 0.0, -2.044], [1.927, 3.854, -2.044], [1.927, 0.0, -2.044], [0.0, 0.0, -0.681], [0.0, 3.854, -0.681], [3.854, 0.0, -0.681], [3.854, 3.854, -0.681], [0.0, 1.927, 0.681], [0.0, 5.781, 0.681], [3.854, 1.927, 0.681], [3.854, 5.781, 0.681], [1.927, 5.781, 2.044], [1.927, 1.927, 2.044], [5.781, 5.781, 2.044], [5.781, 1.927, 2.044], [1.927, 0.0, 3.406], [1.927, 3.854, 3.406], [5.781, 0.0, 3.406], [5.781, 3.854, 3.406], [3.854, 3.854, 4.769], [3.854, 0.0, 4.769], [7.708, 3.854, 4.769], [7.708, 0.0, 4.769], [3.853, 5.78, 6.137], [3.853, 1.926, 6.137], [7.706, 5.78, 6.137], [7.706, 1.926, 6.137], [1.926, 5.781, 7.494], [5.78, 5.781, 7.494], [1.926, 1.928, 7.494], [5.78, 1.928, 7.494], [5.78, 3.853, 8.86], [1.926, 7.707, 8.86], [5.78, 7.707, 8.86], [1.926, 3.853, 8.86], [3.854, 7.706, 10.19], [-0.0, 7.706, 10.19], [-0.0, 3.853, 10.19], [3.854, 3.853, 10.19], [0.001, 5.778, 11.647], [0.001, 1.924, 11.647], [3.854, 5.778, 11.647], [3.854, 1.924, 11.647], [0.0, 3.852, 12.789], [3.854, 7.705, 12.789], [3.854, 3.852, 12.789], [0.0, 7.705, 12.789], [1.926, 5.778, 12.888], [5.78, 5.778, 12.888], [1.926, 1.924, 12.888], [5.78, 1.924, 12.888], [1.928, 3.852, 14.074], [5.782, 7.706, 14.074], [5.782, 3.852, 14.074], [1.928, 7.706, 14.074], [0.002, 5.78, 14.179], [3.856, 5.78, 14.179], [0.002, 1.926, 14.179], [3.856, 1.926, 14.179], [0.004, 1.919, 16.495], [5.786, 7.7, 16.445], [0.004, 5.773, 16.495], [5.786, 3.846, 16.445], [3.858, 1.919, 16.495], [1.932, 7.7, 16.445], [3.858, 5.773, 16.495], [1.932, 3.846, 16.445], [5.785, 1.92, 17.842], [3.859, 7.7, 17.85], [5.785, 5.774, 17.842], [3.859, 3.846, 17.85], [1.932, 1.92, 17.842], [0.005, 7.7, 17.85], [1.932, 5.774, 17.842], [0.005, 3.846, 17.85], [0.005, 1.923, 19.207], [5.786, 7.704, 19.202], [0.005, 5.777, 19.207], [5.786, 3.85, 19.202], [3.859, 1.923, 19.207], [1.932, 7.704, 19.202], [3.859, 5.777, 19.207], [1.932, 3.85, 19.202], [0.008, 1.913, 21.53], [5.789, 7.694, 21.524], [0.008, 5.767, 21.53], [5.789, 3.84, 21.524], [3.862, 1.913, 21.53], [1.935, 7.694, 21.524], [3.862, 5.767, 21.53], [1.935, 3.84, 21.524], [5.788, 1.914, 22.893], [3.861, 7.694, 22.885], [5.788, 5.768, 22.893], [3.861, 3.841, 22.885], [1.934, 1.914, 22.893], [0.008, 7.694, 22.885], [1.934, 5.768, 22.893], [0.008, 3.841, 22.885], [0.008, 1.917, 24.286], [5.788, 7.698, 24.236], [0.008, 5.771, 24.286], [5.788, 3.844, 24.236], [3.861, 1.917, 24.286], [1.934, 7.698, 24.236], [3.861, 5.771, 24.286], [1.934, 3.844, 24.236]]}, "structure_relaxed_in_r2scan": {"lattice_angstrom": [[7.707, 0.0, 0.0], [0.0, 7.707, 0.0], [1.931, 1.922, 39.422]], "species": ["Si", "Si", "Si", "Si", "Si", "Si", "Si", "Si", "Fe", "Fe", "Fe", "Fe", "Fe", "Fe", "Fe", "Fe", "P", "P", "P", "P", "Ga", "Ga", "Ga", "Ga", "P", "P", "P", "P", "Ga", "Ga", "Ga", "Ga", "P", "P", "P", "P", "Ga", "Ga", "Ga", "Ga", "P", "P", "P", "P", "Ga", "Ga", "Ga", "Ga", "P", "P", "P", "P", "Ga", "Ga", "Ga", "Ga", "P", "P", "P", "P", "Ga", "Ga", "Ga", "Ga", "P", "P", "P", "P", "Ga", "Ga", "Ga", "Ga", "P", "P", "P", "P", "Ga", "Ga", "Ga", "Ga", "P", "P", "P", "P", "Fe", "Fe", "Fe", "Fe", "Fe", "Fe", "Fe", "Fe", "Si", "Si", "Si", "Si", "Si", "Si", "Si", "Si", "Si", "Si", "Si", "Si", "Si", "Si", "Si", "Si", "Fe", "Fe", "Fe", "Fe", "Fe", "Fe", "Fe", "Fe", "Si", "Si", "Si", "Si", "Si", "Si", "Si", "Si", "Si", "Si", "Si", "Si", "Si", "Si", "Si", "Si", "Fe", "Fe", "Fe", "Fe", "Fe", "Fe", "Fe", "Fe", "Si", "Si", "Si", "Si", "Si", "Si", "Si", "Si"], "cartesian_positions_angstrom": [[3.856, 1.926, -12.818], [0.002, 5.78, -12.818], [0.002, 1.926, -12.818], [3.856, 5.78, -12.818], [5.782, 7.706, -12.703], [1.929, 3.853, -12.703], [1.929, 7.706, -12.703], [5.782, 3.853, -12.703], [0.002, 7.707, -11.488], [3.856, 3.853, -11.488], [0.002, 3.853, -11.488], [3.856, 7.707, -11.488], [5.783, 5.78, -11.459], [5.783, 1.926, -11.459], [1.929, 5.78, -11.459], [1.929, 1.926, -11.459], [3.856, 5.78, -10.266], [0.002, 5.78, -10.266], [0.002, 1.926, -10.266], [3.856, 1.926, -10.266], [5.782, 5.78, -8.838], [5.782, 1.927, -8.838], [1.928, 1.927, -8.838], [1.928, 5.78, -8.838], [5.782, -0.0, -7.501], [1.928, 3.854, -7.501], [1.928, -0.0, -7.501], [5.782, 3.854, -7.501], [3.854, 3.854, -6.136], [3.854, -0.0, -6.136], [0.001, 3.854, -6.136], [0.001, -0.0, -6.136], [3.854, 5.781, -4.769], [3.854, 1.927, -4.769], [0.0, 5.781, -4.769], [0.0, 1.927, -4.769], [5.781, 1.927, -3.406], [5.781, 5.781, -3.406], [1.927, 1.927, -3.406], [1.927, 5.781, -3.406], [5.781, 3.854, -2.044], [5.781, 0.0, -2.044], [1.927, 3.854, -2.044], [1.927, 0.0, -2.044], [0.0, 0.0, -0.681], [0.0, 3.854, -0.681], [3.854, 0.0, -0.681], [3.854, 3.854, -0.681], [0.0, 1.927, 0.681], [0.0, 5.781, 0.681], [3.854, 1.927, 0.681], [3.854, 5.781, 0.681], [1.927, 5.781, 2.044], [1.927, 1.927, 2.044], [5.781, 5.781, 2.044], [5.781, 1.927, 2.044], [1.927, 0.0, 3.406], [1.927, 3.854, 3.406], [5.781, 0.0, 3.406], [5.781, 3.854, 3.406], [3.854, 3.854, 4.769], [3.854, 0.0, 4.769], [7.708, 3.854, 4.769], [7.708, 0.0, 4.769], [3.854, 5.78, 6.131], [3.854, 1.927, 6.131], [7.708, 5.78, 6.131], [7.708, 1.927, 6.131], [1.928, 5.779, 7.496], [5.781, 5.779, 7.496], [1.928, 1.926, 7.496], [5.781, 1.926, 7.496], [5.782, 3.852, 8.858], [1.928, 7.706, 8.858], [5.782, 7.706, 8.858], [1.928, 3.852, 8.858], [3.855, 7.704, 10.193], [0.001, 7.704, 10.193], [0.001, 3.851, 10.193], [3.855, 3.851, 10.193], [0.004, 5.777, 11.617], [0.004, 1.924, 11.617], [3.858, 5.777, 11.617], [3.858, 1.924, 11.617], [0.003, 3.85, 12.811], [3.857, 7.703, 12.811], [3.857, 3.85, 12.811], [0.003, 7.703, 12.811], [1.931, 5.776, 12.838], [5.784, 5.776, 12.838], [1.931, 1.922, 12.838], [5.784, 1.922, 12.838], [1.93, 3.849, 14.052], [5.784, 7.703, 14.052], [5.784, 3.849, 14.052], [1.93, 7.703, 14.052], [0.003, 5.776, 14.167], [3.857, 5.776, 14.167], [0.003, 1.922, 14.167], [3.857, 1.922, 14.167], [0.005, 1.92, 16.487], [5.785, 7.701, 16.435], [0.005, 5.774, 16.487], [5.785, 3.847, 16.435], [3.858, 1.92, 16.487], [1.932, 7.701, 16.435], [3.858, 5.774, 16.487], [1.932, 3.847, 16.435], [5.785, 1.92, 17.848], [3.858, 7.7, 17.848], [5.785, 5.774, 17.848], [3.858, 3.847, 17.848], [1.932, 1.92, 17.848], [0.005, 7.7, 17.848], [1.932, 5.774, 17.848], [0.005, 3.847, 17.848], [0.005, 1.92, 19.217], [5.786, 7.7, 19.209], [0.005, 5.773, 19.217], [5.786, 3.846, 19.209], [3.859, 1.92, 19.217], [1.932, 7.7, 19.209], [3.859, 5.773, 19.217], [1.932, 3.846, 19.209], [0.006, 1.919, 21.556], [5.786, 7.7, 21.548], [0.006, 5.773, 21.556], [5.786, 3.846, 21.548], [3.859, 1.919, 21.556], [1.932, 7.7, 21.548], [3.859, 5.773, 21.556], [1.932, 3.846, 21.548], [5.786, 1.919, 22.918], [3.859, 7.7, 22.918], [5.786, 5.773, 22.918], [3.859, 3.846, 22.918], [1.932, 1.919, 22.918], [0.006, 7.7, 22.918], [1.932, 5.773, 22.918], [0.006, 3.846, 22.918], [0.006, 1.919, 24.332], [5.786, 7.7, 24.28], [0.006, 5.773, 24.332], [5.786, 3.846, 24.28], [3.86, 1.919, 24.332], [1.932, 7.7, 24.28], [3.86, 5.773, 24.332], [1.932, 3.846, 24.28]]}}], "notes_on_the_results": {"notes": ["in cell 1 the two interfaces together are rich in the semiconductor's anions, as the search could choose among a face's endings and add atoms; a real contact with fewer to draw on could have another barrier", "the search could add or remove atoms at the chemical potentials given, as if from a reservoir, and the interface energy includes what that gained; had the two crystals been their only source, with pure elements left over, the same cells would give 1.99 J/m², or less if those elements reacted in turn"]}, "run_times": ["structure search with the learned potential PET-MAD, 3 runs (148 to 187 atoms): 666 to 1,412 s each on 16 vCPUs (AMD EPYC).", "r²SCAN relaxation in our DFT code (148 atoms): 107 s on 16 vCPUs (AMD EPYC).", "r²SCAN single point in our DFT code (148 atoms): 756 s on 16 vCPUs (AMD EPYC)."]}